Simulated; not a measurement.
{"formula": "RuGa2", "space_group": "Fddd", "property": "relaxed structure and ground state", "method": {"name": "PBEsol", "program": "dft", "in_general": "The crystal is relaxed with density functional theory in a plane-wave PAW code, using PBEsol, a GGA functional, with spin. DFT starts from a learned potential's guess (PET-MAD or PET-OMat) where that lies near the starting structure, and from the starting structure too where the guess goes far. A few collinear magnetic orders are tried wherever a moment survives, and the relaxation keeps the starting symmetry unless such an order lowers it. All this is at 0 K, for perfectly ordered crystals, without zero-point energy, spin–orbit coupling, a Hubbard U or long-range dispersion forces."}, "values": {"volume_Å3_per_atom": 13.86, "density_g_per_cm3": 9.61, "formation_energy_eV_per_atom": -0.437, "band_gap_eV": 0.14, "least_direct_gap_eV": 0.96, "magnetic_order": "none"}, "structure": {"origin_choice": 2, "cell": {"a": 4.716, "b": 8.137, "c": 8.667}, "sites": [["Ru", "8a", 0.125, 0.125, 0.125], ["Ga", "16f", 0.125, 0.4556, 0.125]], "relaxed_in": "PBEsol", "starting_structure": "a calculated one from the Materials Project", "before_relaxation": {"space_group": "Fddd", "origin_choice": 2, "cell": {"a": 4.727, "b": 8.189, "c": 8.69}, "sites": [["Ru", "8a", 0.125, 0.125, 0.125], ["Ga", "16f", 0.125, 0.4559, 0.125]]}}, "notes_on_the_results": {"notes": ["Relaxed RuGa₂: space group Fddd, 6 atoms in the primitive cell, 13.86 Å³ per atom, 9.61 g/cm³", "Neighbours: Ru has 10 Ga (4 at 2.55, 2 at 2.69 and 4 at 2.73 Å) and 4 Ru at 3.20 Å. Ga has 5 Ru (2 at 2.55, 1 at 2.69 and 2 at 2.73 Å) and 5 Ga (2 at 2.57, 2 at 2.70 and 1 at 2.76 Å).", "Formation energy: −0.437 eV per atom, from hcp Ru (space group P6_3/mmc) and α-Ga (space group Cmce).", "Magnetism: no moments survive from a start with parallel spins.", "Band gap (PBEsol): 0.14 eV, indirect, from Γ to a point near k = (0.66, 0, 0). The least direct gap is 0.96 eV, at a point near k = (0, 0, 0.55). Here k is in the reciprocal axes of the conventional cell."]}, "run_times": {"this_calculation": ["PBEsol single point, 4 runs (6 atoms): from 3 s (135 k-points, light settings) to 4 s (135 k-points, spin-polarised, light settings) on 4 vCPUs (AMD EPYC), summing to 15 s.", "PBEsol relaxation (6 atoms, 6×6×6 k-mesh, 5 steps): 6 s on 4 vCPUs (AMD EPYC).", "PBEsol single point with band energies, 3 runs (6 atoms, 256 k-points): from 3 s (bands at 11 k-points) to 8 s (bands at 259 k-points) on 4 vCPUs (AMD EPYC), summing to 15 s.", "Together these used 2.4 vCPU-minutes."]}}